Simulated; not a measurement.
{"formula": "Hf4SnSiC2", "space_group": "P-6m2", "property": "electric field gradients and quadrupole couplings", "method": {"name": "r²SCAN", "program": "dft", "known_error": "In our tests on 74 crystals, 83 quadrupole couplings of various elements lay typically 10% from the measured ones, and within 25% four times in five, though small ones can be far off."}, "notes": ["The gradients are for atoms at rest. Vzz is the tensor's principal value of largest size. A coupling is the size of eQVzz/h, for the isotope's tabulated quadrupole moment Q (Stone, IAEA, INDC(NDS)-0833, 2021). A site's number counts its element's sites in the structure's order.", "Spin–orbit coupling is left out, which can move the gradients at and beside Hf and Sn. In our tests it moved some heavy elements' by next to nothing, and Bi's in Bi₂Se₃ by over half."], "caution": "Some of these results are doubtful; see the notes after them.", "values": {"sites": {"Hf1": {"Vzz_1e21_V_per_m2": 2.03, "asymmetry": 0.0, "Vzz_axis": "along c", "isotope": "177Hf", "quadrupole_coupling_size_MHz": 165, "highest_NQR_line_MHz": 35.4}, "Hf2": {"Vzz_1e21_V_per_m2": 9.71, "asymmetry": 0.0, "Vzz_axis": "along c", "isotope": "177Hf", "quadrupole_coupling_size_MHz": 791, "highest_NQR_line_MHz": 170}, "Sn": {"Vzz_1e21_V_per_m2": -29.0, "asymmetry": 0.0}, "Si": {"Vzz_1e21_V_per_m2": -7.78, "asymmetry": 0.0}, "C": {"Vzz_1e21_V_per_m2": 0.2, "asymmetry": 0.0}}}, "structure": {"cell": {"a": 3.302, "c": 13.874}, "sites": [["Hf", "2g", 0, 0, 0.3526], ["Hf", "2h", "1/3", "2/3", 0.1726], ["Sn", "1a", 0, 0, 0], ["Si", "1d", "1/3", "2/3", 0.5], ["C", "2i", "2/3", "1/3", 0.2613]], "relaxed_in": "r²SCAN", "starting_structure": "a calculated one from the Open Quantum Materials Database"}, "ground_state": {"method": "r²SCAN", "program": "dft", "energy_above_hull_meV_per_atom": 87, "magnetic_order": "none"}, "notes_on_the_results": {"notes": ["At Sn, Si and C, a coarser mesh of k-points may change the gradient by up to a quarter, or by 0.04 × 10²¹ V/m² where it is small."]}, "run_times": {"this_property": ["r²SCAN single point with electric field gradients (8 atoms, 3,750 k-points): 20 s on 16 vCPUs (AMD EPYC).", "r²SCAN single point with electric field gradients (8 atoms, 1,805 k-points): 36 s on 4 vCPUs (AMD EPYC).", "Together these used 7.7 vCPU-minutes."]}}